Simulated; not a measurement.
{"formula": "InCr5Se8", "space_group": "C2/m", "property": "electric field gradients and quadrupole couplings", "method": {"name": "r²SCAN", "program": "dft", "known_error": "In our tests on 74 crystals, none a known magnet or with a U, 83 quadrupole couplings lay typically 10% from the measured ones, but small ones can be far off, and in four salts with nearly degenerate d orbitals Fe's Mössbauer splittings were mostly 1.6 to 3 times too large."}, "notes": ["The gradients are for atoms at rest. Vzz is the tensor's principal value of largest size. A coupling is the size of eQVzz/h, for the isotope's tabulated quadrupole moment Q (Stone, IAEA, INDC(NDS)-0833, 2021). A site's number counts its element's sites in the structure's order.", "Spin–orbit coupling is left out, which can move the gradients at and beside In. In our tests it moved some heavy elements' by next to nothing, and Bi's in Bi₂Se₃ by over half.", "The gradients are those of the magnetic state, whose order, uneven filling of the orbitals or slight distortion can give a site a gradient or an asymmetry that the structure's symmetry forbids. Where it makes a site's atoms differ, the largest is given. An NQR line leaves out the hyperfine field of that order, which would split it.", "The remaining notes are on the crystal's structure and ground state.", "r²SCAN can choose the wrong magnetic order, or give one to a crystal that really has none."], "caution": "Some of these results are doubtful; see the notes after them.", "values": {"sites": {"In": {"Vzz_1e21_V_per_m2": -3.18, "asymmetry": 0.96, "Vzz_axis": "at 32° to its shortest bond (to Se)", "isotope": "115In", "quadrupole_coupling_size_MHz": 59.5, "highest_NQR_line_MHz": 9.12}, "Cr1": {"Vzz_1e21_V_per_m2": -1.56, "asymmetry": 0.57, "isotope": "53Cr", "quadrupole_coupling_size_MHz": 5.67, "highest_NQR_line_MHz": 2.99}, "Cr2": {"Vzz_1e21_V_per_m2": -0.81, "asymmetry": 0.43, "isotope": "53Cr", "quadrupole_coupling_size_MHz": 2.94, "highest_NQR_line_MHz": 1.52}, "Cr3": {"Vzz_1e21_V_per_m2": -1.16, "asymmetry": 0.45, "isotope": "53Cr", "quadrupole_coupling_size_MHz": 4.21, "highest_NQR_line_MHz": 2.18}, "Se1": {"Vzz_1e21_V_per_m2": 4.25, "asymmetry": 0.65}, "Se2": {"Vzz_1e21_V_per_m2": -4.49, "asymmetry": 0.4}, "Se3": {"Vzz_1e21_V_per_m2": 2.79, "asymmetry": 0.76}, "Se4": {"Vzz_1e21_V_per_m2": -4.35, "asymmetry": 0.44}}}, "structure": {"cell": {"a": 18.967, "b": 3.658, "c": 9.061, "beta": 105.39}, "sites": [["In", "2a", 0, 0, 0], ["Cr", "2d", 0, 0.5, 0.5], ["Cr", "4i", 0.1575, 0, 0.4731], ["Cr", "4i", 0.2044, 0, 0.8342], ["Se", "4i", 0.0762, 0, 0.6513], ["Se", "4i", 0.2622, 0, 0.3446], ["Se", "4i", 0.33, 0, 0.0104], ["Se", "4i", 0.4172, 0, 0.6797]], "relaxed_in": "r²SCAN", "starting_structure": "a calculated one from the Materials Project"}, "ground_state": {"method": "r²SCAN", "program": "dft", "energy_above_hull_meV_per_atom": 16, "magnetic_order": "ferromagnetic"}, "notes_on_the_results": {"notes": ["By Löwdin's projections, In's p orbital along the axis of Vzz holds 0.32 electrons, and the two across it 0.28 each on average. These counts move charge from anions to cations, so they compare only between sites with like neighbours, and to about 0.03 electron. In our tests an imbalance of under 0.2 electron followed the gradient poorly.", "Where the asymmetry is near 1, Vzz's sign and axis say little.", "The remaining notes are on the crystal's structure and ground state.", "The gap depends on the magnetic order: on the k-points of the final runs in r²SCAN, an order with opposed spins at +3.7 meV per Cr has a gap about 0.4 eV wider than the given order's.", "Without a U, the gap in r²SCAN of a compound with moments on an open d shell can be several times too narrow."]}, "run_times": {"this_property": ["r²SCAN single point with electric field gradients (14 atoms, 150 k-points, spin-polarised): 35 s on 16 vCPUs (AMD EPYC).", "r²SCAN single point (14 atoms, 150 k-points, spin-polarised): 44 s on 16 vCPUs (AMD EPYC).", "Together these used 21 vCPU-minutes."]}}